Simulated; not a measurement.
{"formula": "Bi4Ge3O12", "space_group": "I-43d", "property": "the elastic constants, and the bulk, shear and Young's moduli", "method": {"name": "small strains, starting from the crystal as relaxed in r²SCAN+D4", "program": "our DFT code", "run_in": "r²SCAN+D4", "as_run": ["Our DFT code strained the relaxed crystal, in r²SCAN+D4."], "in_general": "The cell is strained slightly along each independent direction, its atoms are relaxed, and the elastic constants are read from the stresses, in the ground state's own method and magnetic order. The moduli are Hill's means for a dense polycrystal at 0 K. They say how a perfect crystal gives at first, and nothing of when it yields or breaks. Our DFT code, VASP or ABINIT gives the forces and stresses, and our own scripts fit the constants to them. Outside our DFT code they also relax the atoms, and they correct VASP's stress for its cutoff."}, "notes": ["Our DFT code strained the relaxed crystal, in r²SCAN+D4."], "structure": {"cell": {"a": 10.491}, "sites": [["Bi", "16c", 0.0853, 0.0853, 0.0853], ["Ge", "12a", 0.375, 0, 0.25], ["O", "48e", 0.0383, 0.1242, 0.6798]], "relaxed_in": "r²SCAN+D4", "starting_structure": "a measured one from the Crystallography Open Database"}, "values": {"bulk_modulus_in_GPa": 61, "shear_modulus_in_GPa": 47, "Young's_modulus_in_GPa": 111}, "notes_on_the_results": {"notes": ["Elastic constants in GPa (atoms relaxed under strains of about 1%): C₁₁ = 127, C₁₂ = 28.6, C₄₄ = 44.9.", "A polycrystal, by Hill's mean: bulk modulus 61.4 GPa, shear modulus 46.6 GPa, Young's modulus 111 GPa, Poisson's ratio 0.20.", "A scan of these strained cells with the program dftd4 found no sharp step in D4."]}, "run_times": {"this_calculation": ["Our DFT code, r²SCAN+D4 relaxation in a fixed cell for the elastic constants, 3 runs (38 atoms, 32 k-points): from 21 s (2 steps) to 2.2 min (6 steps) on 16 vCPUs, summing to 3.8 min.", "dftd4, D4 dispersion coefficients under strain (38 atoms): 1 s on 4 vCPUs (AMD EPYC).", "Together these used 61 vCPU-minutes."]}}